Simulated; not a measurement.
{"material": "amorphous SiO₂/largely crystalline HfO₂ with an oxide layer of 75% Lu and 25% Nb", "family": "dipole layers between amorphous silica and largely crystalline hafnia", "design": {"dopant": "Lu", "codopant": "Nb", "share": 25}, "added_cations_1e14_per_cm2": {"Lu": 5.44, "Nb": 1.81}, "method": "Learned potentials made this structure. NEP89 quenched the two films, and PET-MAD relaxed them, and then, with every mass set to 25 u, melted the middle of the stack at 5000 K, held it at 3200 K for 4.5 ps, cooled it to 1400 K in 9 ps and then to 100 K, and relaxed it. r²SCAN at 500 eV (PAW, Γ point, dipole correction) then relaxed it for up to 12 steps, towards 0.12 eV/Å. Atoms tagged 0 stayed where the potentials put them, and those tagged 2 moved as one body. The undoped stacks' and crystalline oxides' values were calculated beforehand in the DFT code, with the same PAW files. A threshold shift is the vacuum step of a blank, which is the same stack with a layer of HfO₂, less this stack's.", "check_against_measurements": "This method missed its check: for six elements, differences between mean shifts were 0.32 V off, where 0.25 was allowed and predicting no change gives 0.44. That supports a large change's direction, and not its size. The other quantities are unchecked. No measured shift was compared for Lu. No measured shift was compared for Nb.", "limits": "There is no silicon channel, gate metal or fixed charge, and the layer was put at the interface by hand. The potentials have no explicit long-range electrostatics. PET-MAD's energies favour large dipoles more than r²SCAN's do, so it probably exaggerates differences between layers. The slab's free faces can set its gap. The melt's height is fixed by an assumed volume for each oxide, which the added thickness mostly repeats.", "note": "This is one small glass. Its step scatters from glass to glass by 0.6 to 1.2 V, depending on the layer, so only the mean of many is a prediction. A state's shares are as the DFT code divides it among the atoms, and another division would give other shares.", "zero_of_the_shifts": "The blank only adds HfO₂ to HfO₂, which should shift nothing, yet its vacuum step lies 0.26 ± 0.05 V from that of the stack with no layer, for an unknown cause. So the zero of these shifts is unsure by about that much, and those from the blank were mostly more negative than the measured ones. This layer's mean shift is negative from the blank and positive from the stack with no layer, so the calculation doesn't show which way it moves a threshold.", "threshold_shift_of_all_cells_V": {"mean": -0.088, "standard_error": 0.078, "cells": 126, "mean_from_the_stack_with_no_layer": 0.186}, "r2SCAN": {"vacuum_step_hafnia_less_silica_eV": -2.043, "slab_gap_eV": 3.057, "highest_filled_state_shares": {"O": 0.88, "Si": 0.03, "Hf": 0.0, "Lu": 0.09, "Nb": 0.0}, "lowest_empty_state_shares": {"O": 0.32, "Si": 0.0, "Hf": 0.07, "Lu": 0.0, "Nb": 0.6}, "threshold_shift_V": 0.12, "largest_force_left_eV_per_angstrom": 0.057, "dopants": {"Lu": {"effective_coordination_number": 5.2, "oxygen_bond_angstrom": 2.181, "share_of_its_oxygens_on_Si": 0.53, "share_of_its_oxygens_on_Hf": 0.53}, "Nb": {"effective_coordination_number": 5.26, "oxygen_bond_angstrom": 1.951, "share_of_its_oxygens_on_Si": 0.18, "share_of_its_oxygens_on_Hf": 0.82}}, "Si_O_Si_bridges": 39, "oxygens_on_one_Si": 18, "O_O_bonds": 0}, "structure_from_the_learned_potentials": {"cell_angstrom": [10.5, 10.5, 29.0], "elements": "O O O O O Si O Si O O O O Si O Si O Si O Si O O O O Si O Si Si Si O Si O O O Si O Si Si O Si Si O O Si O O Si O Si O O O O O O O Si Si O O O O Si O O O O O O Si O O Si O O O O Hf O Hf Hf Hf Hf O O O O O O O Hf O O O O O O Hf O Hf Hf O O O O O O Hf O O O O Hf O Hf O O O Hf O Hf O O O O Hf O O O O O Hf Hf Hf O O Hf Hf O O Hf O Hf Hf Hf O O O Lu O Lu Nb Lu Nb Lu O Lu O O O O O O O O Lu O", "tags": "1110100010101001100111111110100100011111110100100011001110100000010000101121112222212122212111212212111121221121212122222211221222121111121121121111111111111111111111", "positions_angstrom": [[4.043, 2.136, 10.018], [2.419, 7.779, 9.889], [3.064, 4.757, 12.822], [7.817, 4.798, 7.95], [0.612, 4.345, 11.985], [1.522, 1.25, 6.2], [5.402, 3.393, 7.694], [4.64, 0.647, 6.331], [7.906, 8.069, 15.037], [2.52, 8.545, 5.38], [4.294, 4.879, 9.707], [1.077, 5.396, 6.68], [4.313, 0.692, 9.41], [9.558, 6.74, 7.912], [8.636, 4.002, 6.794], [9.525, 0.811, 9.079], [2.513, 7.892, 11.552], [3.071, 0.876, 6.086], [10.462, 2.067, 8.553], [1.479, 6.829, 12.26], [2.041, 9.364, 12.053], [7.598, 6.779, 9.729], [6.103, 10.442, 12.991], [7.277, 4.161, 12.542], [8.583, 3.674, 11.664], [0.756, 10.083, 12.779], [6.432, 10.092, 11.487], [1.106, 8.886, 6.097], [7.71, 4.617, 14.05], [4.436, 5.568, 5.698], [0.708, 10.421, 5.637], [0.202, 2.865, 9.948], [4.964, 9.688, 5.697], [10.241, 6.297, 6.492], [1.336, 2.779, 5.594], [6.762, 7.8, 16.068], [1.578, 5.306, 12.872], [7.767, 0.385, 10.994], [2.632, 1.588, 14.132], [9.24, 10.495, 10.451], [9.289, 5.852, 16.131], [9.664, 5.201, 9.907], [2.011, 4.146, 6.226], [10.347, 0.257, 11.594], [1.316, 8.785, 7.724], [4.153, 4.334, 8.178], [0.745, 5.401, 14.326], [5.995, 3.208, 6.169], [0.04, 7.7, 5.714], [4.352, 5.691, 7.319], [8.821, 6.968, 12.153], [10.498, 9.048, 13.721], [7.597, 3.036, 6.064], [9.241, 5.176, 5.825], [2.987, 10.247, 9.213], [9.996, 3.983, 10.914], [8.228, 7.782, 10.946], [9.753, 3.099, 7.535], [6.764, 8.453, 11.312], [5.626, 4.54, 5.304], [3.855, 8.33, 7.619], [4.02, 8.399, 5.989], [4.667, 7.1, 5.253], [5.421, 1.825, 5.565], [1.115, 1.322, 7.745], [5.268, 10.318, 10.4], [2.792, 3.655, 7.58], [5.012, 0.698, 7.915], [2.661, 8.774, 8.641], [3.067, 4.83, 5.185], [1.28, 0.92, 13.615], [8.626, 5.834, 8.88], [3.643, 0.352, 14.628], [7.232, 8.011, 17.691], [2.256, 1.936, 23.814], [2.174, 8.126, 19.903], [5.879, 1.414, 18.406], [3.844, 7.536, 18.151], [7.506, 8.334, 23.387], [2.254, 5.748, 22.292], [0.505, 8.335, 23.39], [0.506, 3.084, 23.389], [7.506, 6.861, 21.999], [2.324, 0.176, 20.013], [0.505, 9.586, 21.805], [9.212, 3.252, 16.113], [0.506, 1.613, 21.999], [5.757, 7.189, 23.813], [0.506, 4.336, 21.807], [3.793, 3.904, 16.408], [9.253, 9.628, 23.76], [0.395, 5.36, 18.155], [2.29, 5.492, 19.947], [7.47, 5.371, 18.188], [9.254, 1.936, 23.813], [2.214, 2.905, 19.897], [4.006, 8.334, 23.39], [7.504, 1.611, 21.999], [0.323, 4.533, 16.166], [5.755, 5.748, 22.291], [5.756, 5.441, 20.173], [7.562, 0.314, 18.172], [5.742, 2.868, 19.894], [5.342, 8.622, 15.883], [2.255, 7.187, 23.816], [6.222, 6.25, 16.234], [5.754, 0.498, 22.289], [9.255, 7.187, 23.815], [5.843, 0.252, 20.198], [0.76, 2.893, 17.765], [4.003, 4.334, 21.808], [0.367, 9.391, 19.666], [7.505, 9.585, 21.803], [7.444, 4.455, 16.057], [4.003, 9.584, 21.806], [0.687, 7.865, 17.983], [2.253, 9.629, 23.763], [2.255, 0.499, 22.29], [0.506, 6.862, 22.0], [9.255, 0.499, 22.288], [5.755, 1.938, 23.814], [5.755, 4.38, 23.765], [7.211, 2.921, 17.794], [9.24, 5.408, 20.154], [7.505, 3.083, 23.39], [4.005, 1.612, 22.0], [6.253, 5.186, 11.767], [4.005, 6.86, 22.003], [7.503, 4.335, 21.806], [2.252, 4.379, 23.766], [7.52, 4.048, 19.702], [9.256, 5.748, 22.29], [7.534, 9.47, 19.682], [2.528, 10.5, 16.911], [2.351, 5.379, 16.691], [3.98, 9.117, 19.778], [4.014, 3.899, 19.75], [9.255, 4.377, 23.763], [3.882, 2.49, 17.932], [2.032, 1.358, 18.334], [5.756, 9.629, 23.763], [0.453, 4.016, 19.684], [5.735, 6.581, 18.451], [4.005, 3.083, 23.391], [0.284, 0.304, 18.237], [4.463, 4.953, 18.078], [9.174, 8.237, 19.664], [9.193, 1.774, 17.794], [9.18, 8.868, 10.216], [4.354, 3.566, 11.571], [4.276, 10.13, 16.279], [5.363, 6.622, 10.605], [2.092, 6.706, 18.389], [5.556, 1.585, 14.052], [4.039, 7.532, 11.841], [9.576, 7.232, 14.065], [6.254, 2.892, 12.599], [9.246, 2.915, 19.593], [4.582, 10.245, 18.223], [5.552, 3.648, 15.568], [9.223, 0.14, 20.26], [5.788, 8.135, 19.83], [2.46, 2.715, 15.338], [5.579, 0.982, 16.263], [9.195, 6.707, 18.232], [3.699, 2.158, 13.07]]}, "structure_after_r2SCAN": {"cell_angstrom": [10.5, 10.5, 29.0], "elements": "O O O O O Si O Si O O O O Si O Si O Si O Si O O O O Si O Si Si Si O Si O O O Si O Si Si O Si Si O O Si O O Si O Si O O O O O O O Si Si O O O O Si O O O O O O Si O O Si O O O O Hf O Hf Hf Hf Hf O O O O O O O Hf O O O O O O Hf O Hf Hf O O O O O O Hf O O O O Hf O Hf O O O Hf O Hf O O O O Hf O O O O O Hf Hf Hf O O Hf Hf O O Hf O Hf Hf Hf O O O Lu O Lu Nb Lu Nb Lu O Lu O O O O O O O O Lu O", "tags": "1110100010101001100111111110100100011111110100100011001110100000010000101121112222212122212111212212111121221121212122222211221222121111121121121111111111111111111111", "positions_angstrom": [[4.028, 2.114, 9.962], [2.472, 7.747, 9.876], [3.159, 4.727, 12.731], [7.817, 4.798, 7.95], [0.663, 4.327, 11.92], [1.522, 1.25, 6.2], [5.402, 3.393, 7.694], [4.64, 0.647, 6.331], [8.006, 7.802, 14.881], [2.52, 8.545, 5.38], [4.277, 4.879, 9.702], [1.077, 5.396, 6.68], [4.303, 0.664, 9.388], [9.558, 6.74, 7.912], [8.636, 4.002, 6.794], [9.491, 0.841, 9.063], [2.555, 7.865, 11.529], [3.071, 0.876, 6.086], [10.462, 2.067, 8.553], [1.524, 6.791, 12.231], [2.047, 9.327, 12.008], [7.586, 6.76, 9.704], [6.14, 10.284, 12.969], [7.322, 4.011, 12.384], [8.643, 3.554, 11.532], [0.736, 10.014, 12.7], [6.428, 10.026, 11.44], [1.106, 8.886, 6.097], [7.792, 4.418, 13.882], [4.436, 5.568, 5.698], [0.708, 10.421, 5.637], [0.293, 2.854, 9.917], [4.964, 9.688, 5.697], [10.241, 6.297, 6.492], [1.336, 2.779, 5.594], [6.838, 7.478, 15.865], [1.672, 5.252, 12.783], [7.742, 0.343, 10.949], [2.63, 1.482, 13.981], [9.211, 10.472, 10.392], [9.388, 5.52, 15.937], [9.69, 5.196, 9.879], [2.011, 4.146, 6.226], [10.326, 0.191, 11.532], [1.316, 8.785, 7.724], [4.153, 4.334, 8.178], [0.877, 5.292, 14.239], [5.995, 3.208, 6.169], [0.04, 7.7, 5.714], [4.352, 5.691, 7.319], [8.888, 6.936, 12.053], [10.504, 8.983, 13.664], [7.597, 3.036, 6.064], [9.241, 5.176, 5.825], [2.965, 10.242, 9.218], [10.054, 3.962, 10.844], [8.242, 7.766, 10.888], [9.753, 3.099, 7.535], [6.773, 8.403, 11.26], [5.626, 4.54, 5.304], [3.855, 8.33, 7.619], [4.02, 8.399, 5.989], [4.667, 7.1, 5.253], [5.421, 1.825, 5.565], [1.115, 1.322, 7.745], [5.242, 10.282, 10.391], [2.792, 3.655, 7.58], [5.012, 0.698, 7.915], [2.661, 8.774, 8.641], [3.067, 4.83, 5.185], [1.245, 0.855, 13.522], [8.626, 5.834, 8.88], [3.643, 0.253, 14.464], [7.317, 7.664, 17.491], [2.383, 1.467, 23.542], [2.296, 7.718, 19.668], [6.018, 0.999, 18.104], [3.978, 7.139, 17.938], [7.633, 7.865, 23.115], [2.382, 5.279, 22.02], [0.633, 7.866, 23.118], [0.633, 2.614, 23.117], [7.633, 6.392, 21.727], [2.464, -0.244, 19.739], [0.632, 9.116, 21.533], [9.366, 2.944, 15.855], [0.634, 1.143, 21.727], [5.884, 6.72, 23.541], [0.633, 3.866, 21.535], [3.919, 3.631, 16.199], [9.381, 9.159, 23.488], [0.527, 4.966, 17.925], [2.412, 5.063, 19.703], [7.587, 4.976, 17.955], [9.382, 1.467, 23.541], [2.336, 2.472, 19.657], [4.134, 7.865, 23.118], [7.632, 1.142, 21.727], [0.479, 4.201, 15.946], [5.882, 5.278, 22.019], [5.888, 4.997, 19.922], [7.711, -0.068, 17.914], [5.868, 2.43, 19.611], [5.411, 8.264, 15.614], [2.382, 6.718, 23.543], [6.332, 5.918, 16.036], [5.882, 0.029, 22.017], [9.383, 6.718, 23.543], [5.947, -0.188, 19.912], [0.882, 2.507, 17.528], [4.131, 3.864, 21.536], [0.484, 8.981, 19.393], [7.632, 9.116, 21.531], [7.601, 4.143, 15.854], [4.131, 9.115, 21.534], [0.797, 7.477, 17.734], [2.38, 9.16, 23.491], [2.382, 0.03, 22.018], [0.633, 6.393, 21.728], [9.383, 0.03, 22.016], [5.882, 1.469, 23.542], [5.882, 3.91, 23.493], [7.342, 2.53, 17.501], [9.366, 4.965, 19.894], [7.632, 2.614, 23.118], [4.133, 1.142, 21.728], [6.305, 5.08, 11.667], [4.132, 6.391, 21.731], [7.63, 3.866, 21.534], [2.38, 3.909, 23.494], [7.638, 3.607, 19.429], [9.383, 5.279, 22.018], [7.651, 9.056, 19.401], [2.64, 10.06, 16.689], [2.502, 5.116, 16.504], [4.119, 8.721, 19.48], [4.141, 3.454, 19.491], [9.382, 3.908, 23.491], [3.978, 2.124, 17.647], [2.15, 0.958, 18.082], [5.883, 9.16, 23.49], [0.571, 3.576, 19.417], [5.852, 6.192, 18.237], [4.133, 2.614, 23.119], [0.406, -0.078, 17.991], [4.593, 4.569, 17.862], [9.294, 7.83, 19.424], [9.333, 1.386, 17.459], [9.157, 8.852, 10.125], [4.414, 3.509, 11.476], [4.361, 9.796, 15.967], [5.377, 6.595, 10.59], [2.209, 6.322, 18.178], [5.566, 1.479, 13.918], [4.076, 7.526, 11.858], [9.725, 7.068, 13.942], [6.307, 2.737, 12.415], [9.36, 2.489, 19.297], [4.733, 9.841, 17.903], [5.66, 3.334, 15.35], [9.346, -0.287, 19.993], [5.904, 7.713, 19.62], [2.398, 2.602, 15.184], [5.694, 0.631, 16.008], [9.314, 6.293, 18.02], [3.695, 2.088, 12.944]]}, "run_times": ["melt and quench of 2 cells with the learned potential PET-MAD, 64 runs (166 atoms): 3,004 to 6,030 s each on 4 vCPUs (AMD EPYC).", "r²SCAN relaxation, 127 runs (166 atoms): 113 to 1,209 s each on 16 vCPUs (AMD EPYC, Intel Xeon).", "HSE06 single point, 4 runs (166 atoms): 428 to 587 s each on 16 vCPUs (AMD EPYC)."]}